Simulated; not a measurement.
{"formula": "NiAl", "space_group": "C2/m", "property": "electric field gradients and quadrupole couplings", "method": {"name": "r²SCAN", "program": "our DFT code", "known_error": "In our tests on 74 crystals, 83 quadrupole couplings of various elements lay typically 10% from the measured ones, and within 25% four times in five, though small ones can be far off."}, "notes": ["The gradients are for atoms at rest. Vzz is the tensor's principal value of largest size. A coupling is the size of eQVzz/h, for the isotope's tabulated quadrupole moment Q (Stone, IAEA, INDC(NDS)-0833, 2021).", "The gradient at Ni is less sure than the known error says. In our repeats of gradients over 0.3 × 10²¹ V/m² that passed our other checks, our DFT code's and VASP's sizes differed by over a quarter at 17 of 48 sites of Ni and 12 of 44 of Ir, against 4% of all others."], "caution": "Some of these results are doubtful; see the notes after them.", "structure": {"cell": {"a": 8.707, "b": 2.832, "c": 4.058, "beta": 107.32}, "sites": [["Ni", "4i", 0.1224, 0, 0.3235], ["Al", "4i", 0.3837, 0, 0.1812]], "relaxed_in": "r²SCAN", "starting_structure": "a calculated one from the Alexandria database"}, "values": {"sites": {"Ni": {"Vzz_1e21_V_per_m2": 1.78, "asymmetry": 0.04, "isotope": "61Ni", "quadrupole_coupling_size_MHz": 6.97, "highest_NQR_line_MHz": 3.49}, "Al": {"Vzz_1e21_V_per_m2": -0.97, "asymmetry": 0.27, "Vzz_axis": "at 68° to its shortest bond (to Ni)", "isotope": "27Al", "quadrupole_coupling_size_MHz": 3.43, "highest_NQR_line_MHz": 1.01}}}, "ground_state": {"method": "r²SCAN", "program": "our DFT code", "energy_above_hull_meV_per_atom": 86, "magnetic_order": "none"}, "notes_on_the_results": {"notes": ["By Löwdin's projections, Al's p orbital along the axis of Vzz holds 0.88 electrons, and the two across it 0.79 each on average. These counts move charge from anions to cations, so they compare only between sites with like neighbours, and to about 0.03 electron. In our tests an imbalance of under 0.2 electron followed the gradient poorly.", "At Ni, a coarser mesh of k-points may change the gradient by up to a quarter, or by 0.04 × 10²¹ V/m² where it is small.", "The remaining notes are on the crystal's structure and ground state.", "The crystal lies 86 meV per atom above another structure of this formula, a measured one (COD 9008802) in space group Pm-3m."]}, "run_times": {"this_property": ["Our DFT code, r²SCAN single point with electric field gradients, 2 runs (4 atoms): 20 s (9,180 k-points) and 29 s (23,660 k-points) on 16 vCPUs.", "Our DFT code, r²SCAN single point (4 atoms, 4,800 k-points): 10 s on 16 vCPUs (AMD EPYC).", "Together these used 16 vCPU-minutes."]}}